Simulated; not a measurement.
{"formula": "Tl2Cu3(AsF6)F6", "space_group": "R-3m", "property": "Bader charges", "method": {"name": "r²SCAN+U+rVV10 (U = 3 eV on Cu), with Bader's analysis of the density", "program": "our DFT code", "known_error": "In our tests on over 100 crystals, our DFT code's and VASP's mean charges of an element differed by 0.01 e in the median, and by about 0.3 e at most, in perchlorates, where our DFT code's match a calculation with all the electrons."}, "notes": ["A Bader charge is not an oxidation state: in a salt it's usually smaller, and in an alloy it also counts how the atoms share the space.", "Our own script averages the atoms' charges, and gives any maximum of the density on a bond between two like atoms of a non-metal or metalloid to those atoms.", "Electrons between the atoms, as in an electride, count as an atom's unless the density has a maximum there.", "The values leave out spin–orbit coupling.", "The remaining notes are on the crystal's structure and ground state.", "r²SCAN+U+rVV10 can choose the wrong magnetic order, or give one to a crystal that really has none."], "caution": "The crystal's structure or ground state is in some doubt; see the notes after the results.", "structure": {"cell": {"a": 6.865, "c": 20.522}, "sites": [["Tl", "6c", 0, 0, 0.4068], ["Cu", "9d", 0.5, 0, 0.5], ["As", "3a", 0, 0, 0], ["F", "18h", 0.1199, 0.8801, 0.9513], ["F", "18h", 0.1378, 0.8622, 0.1975]], "relaxed_in": "r²SCAN+U+rVV10 (U = 3 eV on Cu)", "starting_structure": "a calculated one from the Alexandria database"}, "values": {"mean_charges_e": {"Tl": 0.9, "Cu": 1.22, "As": 3.25, "F": -0.72}, "mean_basin_volumes_Å3": {"Tl": 33.3, "Cu": 10.7, "As": 5.0, "F": 14.2}}, "ground_state": {"method": "r²SCAN+U+rVV10", "program": "our DFT code", "energy_above_hull_meV_per_atom": 84, "magnetic_order": "ferromagnetic", "kind_of_order_is_decided_in_this_method": false}, "notes_on_the_results": {"notes": ["The remaining notes are on the crystal's structure and ground state.", "The magnetic order is undecided, since the lowest states are too close to rank with confidence.", "The ground state's Fermi level lies less than 0.1 eV above a gap of about 1.9 eV, with 1 electron between them for every 18 atoms, and about 0.8 eV below a gap of about 0.5 eV, with 2 holes between them for every 18 atoms.", "The crystal comes out as a metal with its U, which suits insulators: a U favours moments, and an order of charges or orbitals that would open a gap can be missed."]}, "run_times": {"this_property": ["Our DFT code, r²SCAN+U+rVV10 single point with Bader charges (18 atoms, 400 k-points, spin-polarised): 61 s on 16 vCPUs (Intel Xeon)."]}}